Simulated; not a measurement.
{"formula": "PbUNbO6", "space_group": "P-31c", "property": "effective masses", "method": {"name": "r²SCAN+U without spin–orbit coupling or phonons, as the bare bands' conductivity masses, averaged over each edge's carriers at 300 K", "program": "The DFT code and BoltzTraP2 26.3.1"}, "notes": ["A carrier's mass is the harmonic mean over directions.", "The distance to the next band is the least at one k-point, among the states within 0.1 eV of the edge.", "A density-of-states mass is that of one band with both spins which would hold as many carriers.", "The moments are held in their order, which a real crystal may have lost at 300 K. Another order, even of nearly the same energy, can halve or double a heavy mass.", "These masses can depend strongly on the U, and with the same U two codes differed by a quarter in one of our tests. Real carriers in such a crystal may hop as small polarons, which are left out.", "In reality an actinide's 5f bands are much changed by spin–orbit coupling and by correlation, which are left out, so the figures for any edge that is made of them are only a rough guide.", "The remaining notes are on the crystal's structure and ground state.", "The ground state's moments on uranium are the spins alone, without the orbital moments that spin–orbit coupling brings. The real moments on uranium, and their order, may be quite different, or they may vanish.", "In our tests on UO₂, CeO₂ and CeF₃, the gap in r²SCAN+U was about 1 to 3 eV too narrow (against the measured gaps in Chen and Kaltsoyannis, J. Phys. Chem. C 126, 11426, 2022; Lukens et al., Chemical Science, 2023; and Itoh et al., Journal of Luminescence, 2009).", "With spin–orbit coupling a gap in r²SCAN+U is usually too narrow, so it needn't be nearer the real one than the gap without.", "r²SCAN+U can choose the wrong magnetic order, or give one to a crystal that really has none."], "caution": "Some of these results are doubtful; see the notes after them.", "structure": {"cell": {"a": 5.624, "c": 10.285}, "sites": [["Pb", "2b", 0, 0, 0], ["U", "2c", "1/3", "2/3", 0.25], ["Nb", "2d", "2/3", "1/3", 0.25], ["O", "12i", 0.0202, 0.3842, 0.6449]], "relaxed_in": "r²SCAN+U (U = 1 eV on uranium)", "starting_structure": "a calculated one from the Alexandria database"}, "values": {"electron_mass_mₑ": 8.9, "electron_masses_by_direction_mₑ": {"in the ab plane": 7.0, "along c": 19}, "electron_density_of_states_mass_mₑ": 9.2, "effective_density_of_conduction_states_at_300_K_per_cm3": 7e+20, "conduction_bottom_at": "M", "distance_to_the_next_conduction_band_of_its_spin_eV": 0.0, "distance_to_the_conduction_bottom_of_the_other_spin_eV": 0.22, "hole_mass_mₑ": 11, "hole_masses_by_direction_mₑ": {"in the ab plane": 18, "along c": 6.6}, "hole_density_of_states_mass_mₑ": 3.7, "effective_density_of_valence_states_at_300_K_per_cm3": 1.8e+20, "valence_top_at": "Γ", "distance_to_the_next_valence_band_of_its_spin_eV": 0.0, "distance_to_the_valence_top_of_the_other_spin_eV": 0.48}, "ground_state": {"method": "r²SCAN+U", "program": "dft", "energy_above_hull_meV_per_atom": 49, "magnetic_order": "ferromagnetic", "kind_of_order_is_decided_in_this_method": false}, "notes_on_the_results": {"notes": ["The remaining notes are on the crystal's structure and ground state.", "The magnetic order is undecided, since the lowest states are too close to rank with confidence.", "The gap depends on the order: in r²SCAN+U and on the same k-points, another state, with opposed spins and no net moment, has a gap that is 0.10 eV wider."], "on_the_method": {"known_error": "We have no test on magnets or on bands as narrow as its electrons' and holes', whose masses depend strongly on the functional and the U, and whose real carriers often hop as small polarons."}}, "run_times": {"this_property": ["r²SCAN+U single point with band energies, 5 runs (18 atoms, 196 k-points, spin-polarised): from 23 s (bands at 15 k-points) to 1.8 min (bands at 320 k-points) on 16 vCPUs, summing to 4.8 min.", "BoltzTraP2, band interpolation and Boltzmann transport (18 atoms, 10 bands, 225 irreducible k-points): 5 s on 4 vCPUs (AMD EPYC).", "Together these used 77 vCPU-minutes."]}}